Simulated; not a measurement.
{"formula": "Ag2O3", "space_group": "Fdd2", "property": "self-trapping of a carrier as a small polaron", "of": {"carrier": "hole"}, "method": {"name": "r²SCAN supercell at one k-point, searched from several distortions in PBEsol, with the carrier's self-interaction avoided by taking its energy from an orbital of the distorted, neutral cell and its forces from a run with a twentieth of it", "program": "VASP 6.6.1, with our DFT code for the permittivities", "known_error": "In 34 cases in oxides and halides, of which only three were free holes, it agreed with measurement on whether a carrier traps itself."}, "notes": ["A starting distortion around a single atom was calculated for O and Ag.", "The remaining notes are on the crystal's structure and ground state.", "In our tests on oxides and fluorides of Cu or Ag that is beyond divalent, the gap in r²SCAN was typically 45 to 65% narrower than HSE06's, which may itself be too wide."], "values": {"trapping_energy_eV": 0.0}, "structure": {"cell": {"a": 10.495, "b": 12.902, "c": 3.695}, "sites": [["Ag", "16b", 0.1175, 0.2035, 0], ["O", "8a", 0, 0, 0.0864], ["O", "16b", 0.0173, 0.3323, 0.1199]], "relaxed_in": "r²SCAN", "starting_structure": "a measured one from the Crystallography Open Database"}, "ground_state": {"method": "r²SCAN", "program": "our DFT code", "energy_above_hull_meV_per_atom": 86, "magnetic_order": "none"}, "notes_on_the_results": {"notes": ["The supercell has 80 atoms, and its images lie 10.5 Å apart. In that cell, at one mean-value k-point, away from Γ, VASP relaxed five starting distortions with PBEsol, in which none bound the hole, and then the likeliest of them with r²SCAN. In r²SCAN, at that k-point, the undistorted cell's highest filled orbital is 74% on O and 26% on Ag, counting only what lies within spheres about the atoms.", "No self-trapped hole was found. From the likeliest starting structure it spread too far to count as localised in both functionals, even when the forces that it exerts on the atoms were artificially increased. So the trapping energy is given as 0. A large polaron, wider than the cell, isn't ruled out."]}, "run_times": {"this_property": ["Our DFT code, r²SCAN single point (10 atoms, 81 k-points): 11 s on 4 vCPUs (AMD EPYC).", "Our DFT code, r²SCAN DFPT Γ-point phonons, permittivity and Born charges with their ground state (10 atoms, 192 k-points, further k-points of its own for the field's response): 2.8 min on 4 vCPUs (Intel Xeon Platinum 8488C).", "pydefect, finite-size charge corrections, 3 runs: 3 to 4 s each on 4 vCPUs (Intel Xeon), summing to 11 s."]}}